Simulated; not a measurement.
{"formula": "IrGa3", "space_group": "P4_2/mnm", "property": "surface energy and band edges", "of": {"face": "(1 0 0)", "termination": "half a plane of Ga, with 2 Ga at 0.90 Å and Ir at 1.05 Å beneath it as cut"}, "method": {"name": "r²SCAN on a slab, with HSE06 for the band edges that are marked so", "program": "dft", "known_error": "In our tests on ten faces, ionisation energies were on average 0.4 eV off in HSE06 and 0.8 in r²SCAN, and up to 1.1 and 1.7 too low (MgO), and seven faces' affinities 0.3 and 0.4 eV off on average, and up to 0.9 and 1.2; the surface energy is untested."}, "notes": ["The cut leaves half of one plane on each side, and a face that ends in a whole plane can have very different values.", "The cut breaks 23.2 Ga–Ga (2.54 to 3.05 Å), 13.9 Ir–Ga (2.45 to 2.59 Å) and 2.3 Ir–Ir (2.96 Å) bonds per nm², for the two new faces together.", "The slab is bare and stoichiometric. A learned potential (PET-OMat) chose its cut and starting positions, from which r²SCAN relaxed it, with its middle held. A reconstruction may have been missed.", "The remaining notes are on the crystal's structure and ground state.", "In an intermetallic compound, boride, carbide or silicide of a transition metal, the gap in r²SCAN can be too wide as well as too narrow.", "With spin–orbit coupling a gap in r²SCAN is usually too narrow, so it needn't be nearer the real one than the gap without."], "caution": "Some of these results are doubtful; see the notes after them.", "structure": {"cell": {"a": 6.519, "c": 6.61}, "sites": [["Ir", "4f", 0.1603, 0.1603, 0], ["Ga", "4c", 0, 0.5, 0], ["Ga", "8j", 0.3623, 0.3623, 0.2414]], "relaxed_in": "r²SCAN", "starting_structure": "a calculated one from the Materials Project", "slab": {"atoms": 96, "thickness_A": 19.6, "surface_cell": {"a": 6.52, "b": 13.22, "gamma": 90.0}}}, "values": {"surface_energy_J_per_m2": 0.98, "ionisation_energy_eV": 4.42, "electron_affinity_eV": 4.23, "ionisation_energy_hse06_eV": 4.36, "electron_affinity_hse06_eV": 4.19, "gap_at_face_eV": 0.19, "tensile_surface_stress_averaged_over_directions_N_per_m": 1.6, "outer_atoms_move_out_from_slab_middle_A": {"Ga": {"least": 0.1, "greatest": 0.38}}}, "ground_state": {"method": "r²SCAN", "program": "dft", "energy_above_hull_meV_per_atom": 31, "magnetic_order": "none"}, "notes_on_the_results": {"notes": ["Relaxing moves Ga atoms by up to 1.2 Å, so the values are of a face that has rearranged, and may no longer end as it was cut.", "The band edges in HSE06 rest on its gap for the crystal, of 0.17 eV. In our tests on eight semiconductors of Ru or Ir, HSE06's gaps were 0.3 eV wider than measured on average, and r²SCAN's were the nearer in six.", "The values leave out spin–orbit coupling, which takes the crystal's gap from 0.19 to 0.00 eV, and can move both band edges. If it inverts the bands, the real face may have states that cross the gap.", "Another cut of this face gives 1.02 J/m², as the mean of its two sides.", "The remaining notes are on the crystal's structure and ground state.", "Another structure of this formula, one built by analogy with a form of IrIn₃, in space group Pnma, lies 23 meV per atom below the crystal.", "Spin–orbit coupling takes the ground state's density of states at the Fermi level from 0.00 to 0.03 per eV per atom."]}, "run_times": {"this_property": ["The learned potential PET-OMat, first guess at the structure, which DFT may not use (16 atoms): 9 s on 4 vCPUs (AMD EPYC).", "The learned potential PET-OMat, screening and relaxations of candidate slabs, 3 runs (at most 128 atoms): from 73 s (1 face) to 15 min (13 faces) on 16 vCPUs, summing to 18 min.", "r²SCAN relaxation in a fixed cell, 14 runs (cell with vacuum): from 35 s (32 atoms, 16 k-points, 7 steps) to 3.1 min (64 atoms, 8 k-points, 16 steps) on 16 vCPUs, summing to 28 min.", "r²SCAN single point, 23 runs: from 14 s (16 atoms, 810 k-points) to 2.8 min (80 atoms, 36 k-points, cell with vacuum) on 16 vCPUs, summing to 25 min.", "r²SCAN single point, 3 runs (16 atoms): from 20 s (150 k-points) to 43 s (144 k-points) on 4 vCPUs (AMD EPYC), summing to 89 s.", "HSE06 single point with band energies, 3 runs (16 atoms, 54 k-points): from 42 s to 44 s (both of those: bands at 3 k-points) on 16 vCPUs (AMD EPYC), summing to 2.2 min.", "r²SCAN single point with band energies, 2 runs (16 atoms, bands at 1 k-point): 12 s (54 k-points) and 14 s (5×5×5 k-mesh) on 4 vCPUs (AMD EPYC).", "r²SCAN single point with band energies, 3 runs (cell with vacuum): from 2.5 min (48 atoms, 81 k-points, bands at 13 k-points) to 3.7 min (96 atoms, 15 k-points, bands at 14 k-points) on 16 vCPUs (AMD EPYC), summing to 9.9 min.", "HSE06 single point, 5 runs (cell with vacuum): from 2.7 min (32 atoms, 16 k-points) to 8.0 min (64 atoms, 6 k-points) on 16 vCPUs (AMD EPYC), summing to 24 min.", "Together these used 29 vCPU-hours.", "These runs were for 5 cuts of its faces together."]}}